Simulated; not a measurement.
{"formula": "CsNaIn2I4", "space_group": "P2/m", "property": "refractive index and optical absorption", "method": {"name": "r²SCAN+rVV10 by independent particles, moved to HSE06's gap, without excitons, local fields, phonons or spin–orbit coupling", "program": "dft", "known_error": "In our tests on 54 crystals with direct gaps over 1.2 eV, it missed the refractive index measured below the gap by 3% on average, while Abbe numbers were about a quarter too high, and absorption near the edge was often only half the measured."}, "notes": ["If p, d or f levels of I form a band edge, spin–orbit coupling mixes them, which can brighten a weak or forbidden transition, though not one that parity forbids, and can shrink the spread between polarisations.", "The onsets share the error of HSE06's gap. In our tests on 31 oxides and halides of Zn, Cd, Ga, In, Ge, Sn or Sb, HSE06's gap was nearly always narrower than the measured one, by 0.55 eV on average.", "Coordinates of k are in the reciprocal axes of the conventional cell.", "The remaining notes are on the crystal's structure and ground state.", "The gap of a halide in r²SCAN+rVV10 is typically 25 to 35% too narrow, by our tests."], "caution": "Some of these results are doubtful; see the notes after them.", "structure": {"cell": {"a": 8.567, "b": 4.92, "c": 8.715, "beta": 108.9}, "sites": [["Cs", "1a", 0, 0, 0], ["Na", "1f", 0, 0.5, 0.5], ["In", "1e", 0.5, 0.5, 0], ["In", "1g", 0.5, 0, 0.5], ["I", "2m", 0.2453, 0, 0.7274], ["I", "2n", 0.2579, 0.5, 0.2794]], "relaxed_in": "r²SCAN+rVV10", "starting_structure": "a calculated one from the Alexandria database"}, "values": {"refractive_index_at_long_wavelengths": 2.11, "electronic_permittivity": 4.44, "refractive_index_at_589_nm": 2.24, "refractive_index_at_589_nm_by_polarisation": {"along a": 2.23, "along b": 2.23, "perpendicular to the ab plane": 2.25}, "birefringence_at_long_wavelengths": 0.017, "birefringence_at_589_nm": 0.019, "abbe_number": null, "onset_of_direct_absorption_at_1_per_μm_eV": 2.89, "onset_above_band_gap_eV": 0.38, "onset_of_direct_absorption_at_10_per_μm_eV": 3.94, "direct_absorption_at_589_nm_per_μm": 0, "efficiency_of_an_ideal_solar_cell_0.5_μm_thick_by_direct_absorption_percent": 5.9}, "ground_state": {"method": "r²SCAN+rVV10", "program": "dft", "energy_above_hull_meV_per_atom": 96, "magnetic_order": "none"}, "notes_on_the_results": {"notes": ["Every transition is moved up by 0.42 eV, which makes the least direct gap 2.57 eV, as in HSE06. The band gap in HSE06 is 2.51 eV, and without phonons nothing is absorbed between the two.", "The transition across r²SCAN+rVV10's least direct gap, at the zone-boundary point k = (0.5, 0, 0), is weak: its Kane energy 2|p|²/m is 0.41 eV, as a mean over polarisations. The first transition at that point whose mean Kane energy is 1 eV or more lies 1.36 eV higher.", "Direct absorption that is under 1 per μm, but can still matter in a thick piece, begins at the least direct gap of 2.57 eV.", "Some polarisation reaches 1 per μm at 2.69 eV, and at 3.10 eV all of them do, a spread of 0.41 eV. The first polarisation lies at 9° from a and the last perpendicular to the ab plane, 79° apart.", "Up to 10 eV, the mean ε₂, smoothed by 0.1 eV, has peaks of 9.6 at 4.7 eV and 5.9 at 6.4 eV.", "The mean index rises by 0.1193 from 656 to 486 nm, for an Abbe number of 10.4, which doesn't count, since the crystal absorbs at or near those wavelengths.", "Sunlight (AM1.5G) offers 6.1 mA/cm² above the band gap of 2.51 eV, of which a film 500 nm thick on a mirror, with no reflection at its front, absorbs 2.9 by direct transitions. With only the radiative loss of a perfect absorber with that gap, a film's efficiency would be 5.9%.", "Spin–orbit coupling, which is left out, narrows the least direct gap by 0.08 eV, and may move the onsets by as much."]}, "run_times": {"this_property": ["HSE06 single point with band energies (8 atoms, 45 k-points, bands at 10 k-points): 33 s on 16 vCPUs (Intel Xeon).", "r²SCAN+rVV10 single point with independent-particle optics (8 atoms, 54 k-points, 114 bands, k·p interpolation between the k-points): 1.9 min on 4 vCPUs (Intel Xeon).", "r²SCAN+rVV10 single point with independent-particle optics (8 atoms, 54 k-points, 1 k-point for the optics, 19 empty bands): 51 s on 4 vCPUs (Intel Xeon).", "Together these used 20 vCPU-minutes."]}}